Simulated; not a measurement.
{"formula": "Y4IrSi3", "space_group": "Pmm2", "property": "magnetic ground state among collinear orders", "method": {"name": "r²SCAN", "program": "dft", "known_error": "On metals with no moment on V to Ni or in an f shell in our tests, it told rightly whether a magnet has a net moment or is an antiferromagnet in 4 of 7, gave moments to 7 of 18 that have no magnetic order, and made weak magnets' moments several times too large. Its competing phases and elements may have used any of our builds. Put on one zero, their energies agreed within 0.13 meV per atom in nine of ten, but about one magnetic run in fifty ended in another state."}, "notes": ["The moments are spins alone, and a site's is that within a sphere whose radius is about 0.4 of its atom's shortest bond.", "A label such as Y2 counts that element's sites, in the structure's order.", "The values with spin–orbit coupling rest on a further run, with no atom moved and the spins started along c. All the others leave it out.", "The polarisation is averaged over about 0.1 eV."], "caution": "Some of these results are doubtful; see the notes after them.", "structure": {"cell": {"a": 3.844, "b": 4.257, "c": 10.714}, "sites": [["Y", "1a", 0, 0, 0], ["Y", "1b", 0, 0.5, 0.4989], ["Y", "1c", 0.5, 0, 0.714], ["Y", "1d", 0.5, 0.5, 0.2189], ["Ir", "1a", 0, 0, 0.2824], ["Si", "1b", 0, 0.5, 0.7822], ["Si", "1c", 0.5, 0, 0.4262], ["Si", "1d", 0.5, 0.5, 0.925]], "relaxed_in": "r²SCAN", "starting_structure": "a calculated one from the Alexandria database"}, "values": {"magnetic_order": "ferromagnetic", "kind_of_order_is_decided_in_this_method": false, "net_moment_μB_per_formula_unit": 0.42, "magnetisation_T": 0.028, "site_moments_μB": {"Y2": 0.06, "Y3": 0.07}, "spin_polarisation_at_fermi_level_percent": 6, "with_spin_orbit": {"net_spin_moment_μB_per_formula_unit": 0.49}, "without_it_on_the_same_k_points": {"net_spin_moment_μB_per_formula_unit": 0.5}, "list_of_orders": [{"order": "parallel spins", "energy_meV_per_magnetic_atom": 0}, {"order": "no moments", "energy_meV_per_magnetic_atom": 4.4}]}, "ground_state": {"method": "r²SCAN", "program": "dft", "energy_above_hull_meV_per_atom": 43}, "notes_on_the_results": {"notes": ["By their coarse meshes of k-points, the list's energies can be several meV off.", "The magnetic order is undecided, since the lowest states are too close to rank with confidence. One of them has no moments, and the values are for another. DFT often gives a metal weak moments that the real one lacks, so this one's may not be real.", "No state is clearly lower than this one, of those found from seven collinear starts. The list's distances and energies, per magnetic atom, are from rougher runs with fewer k-points, on the structure relaxed from parallel spins. With the two compared states relaxed and with the full k-points, the best other state lies 3.2 meV per magnetic atom higher. One rougher run, whose opposed spins are slight within the atomic spheres, ended 0.1 meV per magnetic atom below parallel spins, and isn't counted among the other states. The atoms that count as magnetic here are half of the Y."]}}